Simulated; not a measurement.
{"formula": "TaTe3", "space_group": "P2_1/m", "property": "relaxed structure and formation energy", "method": {"name": "r²SCAN+rVV10", "program": "dft", "known_error": "On layered crystals in our tests, it missed measured formation enthalpies by 0.08 eV per atom and volumes by 1.9% on average. Its competing phases and elements may have used any of our builds. Put on one zero, their energies agreed within 0.13 meV per atom in nine of ten, but about one magnetic run in fifty ended in another state."}, "notes": ["A learned potential took the relaxation's first steps, and DFT finished it. No distortion of lower symmetry was looked for, except any that an order of spins or orbitals brings, so the crystal may be unstable against one.", "The values with spin–orbit coupling rest on a further run, with no atom moved. All the others leave it out.", "The hull is built from a list of measured and predicted phases of these elements, in the same method. Most of those were relaxed by a learned potential and then loosely by DFT, which in a few left the potential's cell as it was.", "In our tests the cohesive energies of 22 transition metals missed by 0.4 eV per atom on average, and a compound carries its elements' errors in proportion.", "The states at the Fermi level are averaged over about 0.1 eV.", "A label such as Ta1 counts that element's sites, in the structure's order.", "The formation energy is relative to bcc Ta and trigonal Te."], "values": {"formation_energy_eV_per_atom": -0.327, "energy_above_hull_meV_per_atom": 20, "cohesive_energy_eV_per_atom": 4.29, "band_gap_eV": 0.0, "states_at_fermi_level_per_eV_per_atom": 0.19, "unenhanced_sommerfeld_coefficient_mJ_per_K2_per_mol_of_atoms": 0.44, "density_g_per_cm3": 8.49, "volume_Å3_per_atom": 27.57, "magnetic_order": "none", "formation_energy_with_spin_orbit_eV_per_atom": -0.317, "band_gap_with_spin_orbit_eV": 0.0, "states_at_fermi_level_with_spin_orbit_per_eV_per_atom": 0.2, "dimensions_of_bonding": 2, "is_polar": false, "nearest_neighbours_Å": {"Te–Te": 2.78, "Ta–Te": 2.82}, "neighbours": {"Ta1 and Ta3": "8 Te at 2.84 to 3.01 Å", "Ta2": "8 Te at 2.82 to 3.26 Å", "Te1": "3 Ta (2 at 2.82 and 1 at 2.96 Å) and 1 Te at 3.18 Å", "Te2 and Te3": "4 Ta at 2.84 to 3.26 Å", "Te4": "2 Te at 2.78 and 3.18 Å and 2 Ta at 2.87 Å", "Te5 and Te9": "1 Te at 2.78 to 2.83 Å and 2 Ta at 2.86 to 2.87 Å", "Te6 and Te7": "2 Ta at 2.84 to 2.88 Å and 2 Te at 2.83 to 3.16 Å", "Te8": "3 Ta (2 at 2.87 and 1 at 2.98 Å) and 1 Te at 3.16 Å"}, "shortest_distances_of_other_pairs_Å": {"Ta–Ta": 3.74}, "lowest_mixture_of_other_formulas": [{"formula": "TaTe4", "space_group": "P4/ncc", "share_of_atoms": 0.625, "formation_energy_eV_per_atom": -0.297, "structure_is_from": "the Materials Project"}, {"formula": "TaTe2", "space_group": "C2/m", "share_of_atoms": 0.375, "formation_energy_eV_per_atom": -0.428, "structure_is_from": "the Materials Project"}], "energy_above_that_mixture_meV_per_atom": 20}, "structure": {"cell": {"a": 10.896, "b": 3.74, "c": 17.134, "beta": 108.58}, "sites": [["Ta", "2e", 0.1515, 0.25, 0.1172], ["Ta", "2e", 0.1848, 0.25, 0.7911], ["Ta", "2e", 0.793, 0.25, 0.4647], ["Te", "2e", 0.0198, 0.25, 0.2442], ["Te", "2e", 0.0579, 0.25, 0.5911], ["Te", "2e", 0.0563, 0.25, 0.9335], ["Te", "2e", 0.2429, 0.25, 0.4176], ["Te", "2e", 0.4171, 0.25, 0.5765], ["Te", "2e", 0.6626, 0.25, 0.0935], ["Te", "2e", 0.6712, 0.25, 0.9172], ["Te", "2e", 0.683, 0.25, 0.2816], ["Te", "2e", 0.7067, 0.25, 0.7606]], "relaxed_in": "r²SCAN+rVV10", "before_relaxation": {"source": "a guess, made by putting other elements into another crystal's structure, and relaxing or resizing it with learned potentials", "space_group": "P2_1/m", "cell": {"a": 11.267, "b": 3.713, "c": 17.355, "beta": 108.57}, "sites": [["Ta", "2e", 0.1498, 0.25, 0.1163], ["Ta", "2e", 0.1856, 0.25, 0.7967], ["Ta", "2e", 0.797, 0.25, 0.4644], ["Te", "2e", 0.0179, 0.25, 0.2412], ["Te", "2e", 0.0505, 0.25, 0.589], ["Te", "2e", 0.0593, 0.25, 0.9354], ["Te", "2e", 0.2408, 0.25, 0.4204], ["Te", "2e", 0.4073, 0.25, 0.5778], ["Te", "2e", 0.6646, 0.25, 0.091], ["Te", "2e", 0.6773, 0.25, 0.916], ["Te", "2e", 0.697, 0.25, 0.2822], ["Te", "2e", 0.7177, 0.25, 0.762]]}}, "notes_on_the_results": {"notes": ["Through their 8 Te, Ta1 and Ta3 each share faces with 2 Ta, edges with 4 Ta, and a corner with 1 Ta. Through its 8 Te, Ta2 shares faces with 2 Ta, edges with 4 Ta, and corners with 2 Ta.", "The strongest bonds, judged by their lengths, form layers, and the shortest contact between those is Te–Te at 3.68 Å.", "Another structure of this formula, one built by analogy with a form of TaSe₃, in space group P2_1/m too but with its atoms arranged differently, lies 18 meV per atom below the crystal. That structure has a formation energy of −0.345 eV per atom and 27.6 Å³ per atom, and is listed with 16 atoms in its primitive cell. On its own mesh of k-points, that structure's gap is zero in r²SCAN+rVV10.", "No lower state came from starting with parallel spins. The first, coarse run had moments, which died in the relaxation."]}, "run_times": {"relaxation_and_ground_state": ["The learned potential PET-MAD, first guess at the structure, which DFT may not use (24 atoms): 11 s on 4 vCPUs (Intel Xeon).", "r²SCAN+rVV10 single point, 4 runs (24 atoms): from 11 s (18 k-points, spin-polarised) to 33 s (60 k-points, spin-polarised, light settings) on 16 vCPUs, summing to 82 s.", "r²SCAN+rVV10 relaxation, 3 runs (24 atoms): from 50 s (160 k-points, 4 steps) to 2.2 min (60 k-points, spin-polarised, 8 steps) on 16 vCPUs (Intel Xeon), summing to 4.6 min.", "r²SCAN+rVV10 single point with band energies (24 atoms, 72 k-points, bands at 92 k-points): 48 s on 16 vCPUs (Intel Xeon).", "r²SCAN+rVV10 single point with density of states (24 atoms, 30 k-points, 240-point k-mesh for the density of states): 31 s on 16 vCPUs (Intel Xeon).", "r²SCAN+rVV10+SOC single point with density of states (24 atoms, 30 k-points, 240-point k-mesh for the density of states): 1.9 min on 16 vCPUs (Intel Xeon).", "Together these used 2.4 vCPU-hours."]}}